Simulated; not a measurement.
{"formula": "Tl2Co(SO4)2·6H2O", "space_group": "P2_1/c", "property": "effective masses", "method": {"name": "r²SCAN+U without spin–orbit coupling or phonons, as the bare bands' conductivity masses, averaged over each edge's carriers at 300 K", "program": "The DFT code and BoltzTraP2 26.3.1"}, "notes": ["A carrier's mass is the harmonic mean over directions.", "The distance to the next band is the least at one k-point, among the states within 0.1 eV of the edge.", "A density-of-states mass is that of one band with both spins which would hold as many carriers.", "The moments are held in their order, which a real crystal may have lost at 300 K. Another order, even of nearly the same energy, can halve or double a heavy mass.", "Values are capped at 50 mₑ. A heavier mass is only rough, and the interpolation's noise can make it far too light.", "These masses can depend strongly on the U, and with the same U two codes differed by a quarter in one of our tests. Real carriers in such a crystal may hop as small polarons, which are left out.", "Coordinates of k are in the reciprocal axes of the conventional cell.", "The remaining notes are on the crystal's structure and ground state.", "In our tests on oxides, the gap in r²SCAN with a U missed measured ones by 0.5 eV on average, and was about as often too wide as too narrow.", "r²SCAN+U can choose the wrong magnetic order, or give one to a crystal that really has none."], "caution": "Some of these results are doubtful; see the notes after them.", "structure": {"cell": {"a": 6.241, "b": 12.303, "c": 9.154, "beta": 106.01}, "sites": [["Tl", "4e", 0.3498, 0.1506, 0.6339], ["Co", "2a", 0, 0, 0], ["H", "4e", -0.0014, 0.1892, 0.8526], ["H", "4e", 0.0686, 0.5986, 0.7721], ["H", "4e", 0.0946, 0.1214, 0.2528], ["H", "4e", 0.323, 0.0908, 0.2179], ["H", "4e", 0.3254, 0.644, 0.5262], ["H", "4e", 0.3392, 0.5592, 0.4023], ["S", "4e", 0.2666, 0.6343, 0.0923], ["O", "4e", 0.0317, 0.1142, 0.8294], ["O", "4e", 0.0529, 0.6729, 0.1165], ["O", "4e", 0.1655, 0.1088, 0.1714], ["O", "4e", 0.2245, 0.5678, 0.9529], ["O", "4e", 0.3004, 0.5669, 0.4985], ["O", "4e", 0.3881, 0.5662, 0.2238], ["O", "4e", 0.4088, 0.729, 0.0819]], "relaxed_in": "r²SCAN+U (U = 2.3 eV on Co)", "starting_structure": "a calculated one from the Materials Project"}, "values": {"electron_mass_mₑ": "over 50", "electron_masses_by_direction_mₑ": {"along a": "over 50", "along b": "over 50", "normal to the ab plane": "over 50"}, "electron_density_of_states_mass_mₑ": 20, "effective_density_of_conduction_states_at_300_K_per_cm3": 2.2e+21, "conduction_bottom_at": "zone-boundary point k = (0, 0.5, 0.5)", "distance_to_the_next_conduction_band_of_its_spin_eV": 0.0, "distance_to_the_conduction_bottom_of_the_other_spin_eV": 0.66, "hole_mass_mₑ": "over 50", "hole_masses_by_direction_mₑ": {"at 4° from [10−1]": "over 50", "at 18° from [101]": "over 50", "along b": "over 50"}, "hole_density_of_states_mass_mₑ": 18, "effective_density_of_valence_states_at_300_K_per_cm3": 1.9e+21, "valence_top_at": "zone-boundary point k = (0.5, 0, 0)", "distance_to_the_next_valence_band_of_its_spin_eV": 0.0, "distance_to_the_valence_top_of_the_other_spin_eV": 0.28}, "ground_state": {"method": "r²SCAN+U", "program": "dft", "energy_above_hull_meV_per_atom": 0, "magnetic_order": "ferromagnetic", "kind_of_order_is_decided_in_this_method": false}, "notes_on_the_results": {"notes": ["Electrons, whose edge lies at the zone-boundary point k = (0, 0.5, 0.5): 270 mₑ along a, 2300 along b and 3500 normal to the ab plane, with a harmonic mean of 690. Their density-of-states mass, that of one band with both spins which would hold as many carriers as all their valleys do, is 19.9 mₑ. Two bands of one spin meet at the edge, to within 5 meV. The other spin's edge lies about 0.66 eV higher.", "The valence band comes within 0.02 eV of its top at the zone-boundary point k = (0, 0.5, 0.5) too.", "Holes, whose edge lies at the zone-boundary point k = (0.5, 0, 0): 120 mₑ at 4° from [10−1], 240 at 18° from [101] and 450 along b, with a harmonic mean of 210. Their band comes within 0.02 eV of that edge at the zone-boundary point k = (0, 0.5, 0.5), where the gap counts as direct. Their density-of-states mass, that of one band with both spins which would hold as many carriers as all their valleys do, is 18.0 mₑ. At the edge's own wavevector, the next band of its spin lies 0.02 eV lower. Among the states within 0.1 eV of the edge, that vertical distance falls to zero. The other spin's edge lies about 0.28 eV lower.", "HSE06 puts the conduction bottom at zone-boundary point k = (0.5, 0, 0), so the electrons' masses may differ from these.", "The interpolation failed our checks on a uniform k-mesh of 90 points, so these masses are from one of 210, with any finer points near the band edges.", "The remaining notes are on the crystal's structure and ground state.", "The magnetic order is undecided, since the lowest states are too close to rank with confidence."], "on_the_method": {"known_error": "We have no test on magnets or on bands as narrow as its electrons' and holes', whose masses depend strongly on the functional and the U, and whose real carriers often hop as small polarons."}}, "run_times": {"this_property": ["r²SCAN+U single point with band energies, 8 runs (62 atoms, 63 k-points, spin-polarised): from 50 s (bands at 32 k-points) to 7.1 min (bands at 320 k-points) on 16 vCPUs, summing to 24 min.", "BoltzTraP2, band interpolation and Boltzmann transport, 2 runs (62 atoms, 10 bands): 3 s (72 irreducible k-points) and 4 s (32 irreducible k-points) on 4 vCPUs (AMD EPYC).", "Together these used 6.5 vCPU-hours."]}}